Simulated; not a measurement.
{"formula": "Pt2CuIn", "space_group": "P4/mmm", "property": "optical response and colour of a metal", "method": {"name": "r²SCAN", "program": "dft", "known_error": "In our tests on 21 metals, its reflectance near 633 nm missed the measured one by 4 percentage points in the median, but by 19 to 28 in copper, TiN and AuAl₂, and in an earlier test by 38 in VN."}, "notes": ["The spectrum is that of independent particles, without local fields or spin–orbit coupling. The free electrons' damping isn't calculated, but taken as 0.1 eV. The transitions between bands are smeared by 0.1 eV, and their lifetimes, which would smooth peaks and dips, are left out.", "A reflectance is a flat surface's at normal incidence, and the colour is that of its mirror reflection in daylight. They and ε are means over polarisations. The film is free-standing and has that mean ε, and the sunlight is AM1.5G. The sphere is far smaller than the wavelength, and a value for a range is a mean over photon energy.", "r²SCAN puts the filled d bands of Cu too high, so any transitions from them begin too low, in a true metal by some tenths of an eV.", "The lowest plasmon is taken as the first energy at which ε₁ rises through zero with an ε₂ under 2, or under 5 if that zero is sharp.", "The remaining notes are on the crystal's structure and ground state.", "A real form can lie above another if it is made at high pressure or temperature. DFT can also misrank two forms, as r²SCAN puts rutile above anatase, and hcp Co above bcc."], "caution": "The crystal's structure or ground state is in some doubt; see the notes after the results.", "structure": {"cell": {"a": 4.041, "c": 3.775}, "sites": [["Pt", "2e", 0, 0.5, 0.5], ["Cu", "1a", 0, 0, 0], ["In", "1c", 0.5, 0.5, 0]], "relaxed_in": "r²SCAN", "starting_structure": "a calculated one from the Materials Project"}, "values": {"unscreened_plasma_energy_of_free_electrons_eV": 5.22, "least_unscreened_plasma_energy_over_polarisations_eV": 4.63, "polarisation_of_plasmon_and_onset": "along c", "lowest_plasmon_eV": null, "interband_onset_eV": null, "reflectance_percent": {"450 nm": 54, "550 nm": 56, "633 nm": 59, "650 nm": 60}, "permittivity_at_633_nm": {"ε1": -4.7, "ε2": 18}, "interband_ε2": {"0.5 eV": 61, "0.75 eV": 81, "1 eV": 36, "1.25 eV": 22, "1.5 eV": 22, "2 eV": 18, "3 eV": 12, "5 eV": 6.1}, "plasmonic_quality_−ε1/ε2_at_633_nm": 0.26, "colour_CIELAB": {"L*": 80, "a*": 0, "b*": 3, "C*": 3}, "sunlight_absorbed_by_an_opaque_piece_percent": 36, "daylight_through_a_10_nm_film_percent": 25, "width_of_hyperbolic_range_eV": 0.0, "absorption_of_a_small_sphere_in_water_um2_per_um3": {"400 to 700 nm": 18, "700 to 1350 nm": 4.8}, "mean_interband_ε2_from_800_to_2500_nm": 46}, "ground_state": {"method": "r²SCAN", "program": "dft", "energy_above_hull_meV_per_atom": 9, "magnetic_order": "none"}, "notes_on_the_results": {"notes": ["The free electrons' plasma energy is 5.22 eV (4.6 across c and 6.3 along c). The plasmon is given for light polarised along c, where the crystal conducts best. That polarisation's ε₁ first rises through zero at 4.49 eV, but with an ε₂ of 4.9 that is too damped to count as a plasmon. With such a loss a zero counts only if its width is under a fifth of its energy, and this one's is 2.13 eV. That polarisation has no plasmon up to 24 eV.", "Up to 8 eV, the mean ε₂ of the transitions between bands has a local peak of 85 at 0.7 eV. For light polarised along c, the ε₂ of the transitions between bands is already over 1 at 0.3 eV, the lowest energy that is looked at, so no onset is given.", "At 633 nm, depending on the polarisation, it reflects 56% across c and 63% along c, a contrast of 7 points.", "The absorption of a small sphere of it in water has no strong, clear peak between 0.5 and 5 eV, but rises to 60 μm² per μm³ by 5 eV. The sphere's plasmon needs ε₁ near −3.5 and a small ε₂.", "From 6.23 eV to 6.95 eV, ε₁ is negative for one polarisation and positive for another, and that is the widest of several such stretches. But to count as hyperbolic it has to be larger in size than ε₂ in both, and no such range is 0.05 eV wide. Within that stretch it comes nearest at 6.52 eV, where ε is 0.62 + 6.1i across c and −0.58 + 6.3i along c.", "The remaining notes are on the crystal's structure and ground state.", "The crystal lies 9 meV per atom above another structure of this formula, one from OQMD in space group I4/mmm."]}, "run_times": {"this_property": ["r²SCAN single point with independent-particle optics (4 atoms, 972 k-points, 30 empty bands): 3.1 min on 4 vCPUs (AMD EPYC)."]}}